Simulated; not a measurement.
{"formula": "CaGdCuSe2S", "space_group": "Cmcm", "property": "Mössbauer parameters", "of": {"nucleus": "155Gd"}, "method": {"name": "r²SCAN", "program": "dft", "known_error": "In our tests its isomer shifts missed 17 measured ones by 0.02 mm/s on average, of a range of 0.7."}, "notes": ["The parameters are for atoms at rest. Velocities are for the γ ray of 86.5 keV. The coupling is eQVzz, for the ground level's tabulated quadrupole moment Q of +1270 mb (Stone, IAEA, INDC(NDS)-0833, 2021).", "The isomer shift is against a source in SmPd₃, from the density at the nucleus by a straight line that is fitted to the measured shifts of 17 sites. Thirteen of those sites are in closely related silicides, and none is in an oxide. In our tests on three metals, Vzz was 0.4 to 1.6 times the measured one.", "Spin–orbit coupling is left out, which can move the gradients at and beside Gd. In our tests it moved some heavy elements' by next to nothing, and Bi's in Bi₂Se₃ by over half.", "The gradients are those of the magnetic state, whose order, uneven filling of the orbitals or slight distortion can give a site a gradient or an asymmetry that the structure's symmetry forbids.", "The remaining notes are on the crystal's structure and ground state.", "The gap in r²SCAN is typically 20 to 30% too narrow, by our tests.", "r²SCAN can choose the wrong magnetic order, or give one to a crystal that really has none."], "caution": "The crystal's structure or ground state is in some doubt; see the notes after the results.", "structure": {"cell": {"a": 3.972, "b": 12.999, "c": 10.421}, "sites": [["Ca", "4c", 0, 0.2578, 0.25], ["Gd", "4a", 0, 0, 0], ["Cu", "4c", 0, 0.5211, 0.25], ["Se", "8f", 0, 0.3537, 0.5746], ["S", "4c", 0, 0.9199, 0.25]], "relaxed_in": "r²SCAN", "starting_structure": "a calculated one from the Open Quantum Materials Database"}, "values": {"sites": {"Gd": {"isomer_shift_mm_per_s": 0.55, "quadrupole_coupling_mm_per_s": 0.72, "Vzz_1e21_V_per_m2": 1.64, "asymmetry": 0.1, "Vzz_axis": "at 25° to its shortest bond (to S)"}}}, "ground_state": {"method": "r²SCAN", "program": "dft", "energy_above_hull_meV_per_atom": 8, "magnetic_order": "antiferromagnetic", "kind_of_order_is_decided_in_this_method": false}, "notes_on_the_results": {"notes": ["No hyperfine field is given, since in our tests at Eu and Gd its contact part was 3 to 8 times the whole measured field.", "The remaining notes are on the crystal's structure and ground state.", "The magnetic order is undecided, since the lowest states are too close to rank with confidence.", "The gap depends on the order: in r²SCAN and on the same k-points, another state, with a net moment of 7.0 μB per formula unit, has a gap that is 0.23 eV narrower."]}, "run_times": {"this_property": ["r²SCAN single point with electric field gradients (12 atoms, 180 k-points, spin-polarised): 73 s on 16 vCPUs (Intel Xeon)."]}}